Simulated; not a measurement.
{"film": "amorphous In–Ga–Zn oxide (In:Ga:Zn = 3:1:1)", "defect": "an added H₂ molecule", "series": "H₂ molecules in amorphous In–Ga–Zn oxide (In:Ga:Zn = 3:1:1), from site to site", "method": "Plane-wave PAW DFT in our DFT code, at the one k-point (¼, ¼, ¼) and at the film's own fixed lattice. r²SCAN found the structures, with the middle of a smooth cutoff at 330 eV in the searches and then at 540 eV. HSE06, DD-PBE0 and HISS are single points at those structures, at 510 eV. DD-PBE0 has 1/ε∞ = 0.26 of exact exchange, by the film's calculated ε∞, and HISS is a double range-separated hybrid. An even number of electrons was relaxed without spin, and then tested for a lower magnetic state in r²SCAN, but in the hybrids only at saddles with a narrow gap. \"HSE06, relaxed\" is no single point, but has each structure converged again in HSE06. At each charge DFT relaxed starting structures about the site, and for a full shell that stayed there a learned potential proposed more. The lowest form at the site was taken, which needn't be the lowest in the cell. Where hops were searched, it then settled, step by step, into any lower minimum that it reaches with its electrons kept, either over less than 0.2 eV or, if that minimum is no hop away, by a way no higher than its lowest hop. Values are for the settled form unless they say otherwise. Only intact H₂ was searched, and a split pair may lie lower. Its turning is treated as a harmonic vibration, which is crude in a wide void. A formation energy has the Fermi level at the conduction edge, counts O from ½O₂ and H from ½H₂ at rest, and has Kumagai and Oba's correction for a charge's images. A level (q/q′) is the Fermi level at which those charges tie. Levels are counted from the same method's conduction edge in the perfect cell, with its atoms at rest, so a negative one is in the gap and a positive one in the band. That edge is at Γ, from a 2×2×2 mesh. Electrons that spread over more than a quarter of the atoms are the band's, and give no value. Atoms' shares and charges, lengths and harmonic wavenumbers are r²SCAN's. A free energy adds the ideal gas and three modes for each atom that comes or goes, and no other change in the film's vibrations or edges. To see whether the glass itself had relaxed, each full shell's form was undone, with any missing O put back in the best of up to 25 holes. A form one hop away wasn't, and may include such a gain. It's the end of one of the lowest few hops, and others may end lower. In, Ga and Zn count as bonded to O within 2.65, 2.35 and 2.5 Å, and to H within 2.45, 2.2 and 2.25. A bond to O is broken or made if it passes that by 0.15 Å on both sides. Coordinates are in Å from the O, the vacant site, the H or the middle of two H.", "film's_making": "The film is modelled by 8 cubic, periodic and stoichiometric cells of 168 atoms, with no surface and no hydrogen of their own. A learned potential cooled each from a melt, at 10 K/ps from 1,900 to 700 K, at no pressure. r²SCAN relaxed the cells to zero pressure, though a cube keeps a shear stress of about 1 GPa, and aged them: it put a vacancy (neutral, and +2) or a proton at each O, or a hydride beside each metal atom, relaxed, undid that and relaxed again, and kept any form that was over 0.04 eV lower with no O–O or metal–metal bond. A wider search can still find lower ones. A sputtered or ALD film isn't made so, and its structure may differ.", "known_errors": "At 34 sites r²SCAN's search was repeated with twice the effort and another seed. Of their 60 forms, 49 kept their energy within 0.05 eV. Seven came out lower, by up to 0.4 eV (about 30% of r²SCAN's gap), and four higher, by up to 0.75. Forms in five compositions were relaxed again in cells eight times as large, in r²SCAN at the lower cutoff and with no new search. Some bare vacancies then gave their electrons to the band, and fell by 0.4 to 1.5 eV (30% of r²SCAN's gap or more), so the small cell can hold forms that a film wouldn't. They were all three neutral ones whose filled level lay within 0.3 eV of the conduction edge, three of 13 from there to 0.7, and seven of nine at +1 within 0.6, but none of 13 deeper forms. With electrons kept at the defect, 39 levels moved by 0.05 eV (root mean square; 4% of that gap), and 81 formation energies by 0.06, but 20 others, in which more than five atoms move over 0.5 Å, by 0.18 (15%). At the same structures, 16 r²SCAN levels differed in VASP by 0.04 eV, and 40 formation energies by 0.07 (root mean squares; 3 and 5% of the gap). From each method's conduction edge, 29 levels lay on average 0.57 eV higher in r²SCAN than in the RPA with G₀W₀'s edge, and 0.40 higher in HSE06 (19 and 14% of G₀W₀'s gap). DD-PBE0's and HISS's differed from the RPA's by 2 and 5% of it (root mean squares), though their gaps are 17% wider.", "lab_check": "We found no measured energy of H₂ in such a film, so that is unchecked. In crystalline ZnO, r²SCAN's harmonic H–H stretch was 1.4% under the one that measured lines imply.", "cell": {"atoms": "In42 Ga14 Zn14 O98", "side_Å": 12.97, "film's_density_g/cm³": 6.27}, "site": "cell 8, site 92, an O that was chosen beside its cell's widest void", "cell's_gap_eV": {"r²SCAN": 0.95, "HSE06": 2.0, "DD-PBE0": 2.79, "HISS": 2.9, "HSE06, relaxed": 2.06}, "charges": [{"charge": "0", "starting_structures": "33, of which 8 went to another place or bonding", "hydrogen_is": "H₂", "hydrogen": [{"nearest_O_Å": 2.362, "other_H_Å": 0.753, "Bader_charge_e": -0.14}, {"nearest_O_Å": 1.95, "other_H_Å": 0.753, "Bader_charge_e": 0.11}], "from_the_chosen_site_Å": 2.17, "film's_change": {"furthest_move": "O by 0.15 Å"}, "atoms_within_3.5_Å_xyz": "H 0.14 -0.01 0.35; H -0.14 0.01 -0.35; O -1.07 -0.15 -2.06; Zn -1.31 -2.11 1.10; O 1.50 0.20 2.27; In -0.37 1.21 2.45; O 0.53 -2.73 0.57; O 0.37 2.42 -1.55; O 2.91 -0.28 -0.08; O -1.65 -0.61 2.34; In 2.16 -1.63 1.37; O 0.86 2.63 1.31; In 2.55 1.57 0.67; O -1.78 2.18 1.25; Zn -0.68 3.13 -0.01; Ga -0.93 1.69 -2.62; O 1.61 -1.74 -2.27; In -3.01 -0.35 -1.30; O -2.63 -2.27 -0.35", "H's_wavenumbers_cm⁻¹": [4168, 624, 537, 480, 407, 323], "formation_energy_eV": {"r²SCAN": 0.19, "HSE06": 0.28, "DD-PBE0": 0.26, "HISS": 0.19, "HSE06, relaxed": 0.28}, "to_add_for_a_free_energy_eV": {"for its H, against 0.05 bar of H₂": {"100 °C": 0.61, "250 °C": 0.83, "400 °C": 1.04}}}], "note_on_the_runs": "A run of rough relaxations has up to four, with the time of all and the steps of the longest.", "run_times": ["rough r²SCAN relaxations of a search, in our DFT code, 11 runs (168 to 170 atoms): 50 to 810 s each on 8 vCPUs (AMD EPYC).", "relaxations with a learned potential, and not DFT (170 atoms): 8 s on one shared H100.", "r²SCAN relaxation and single point, in our DFT code, 2 runs (168 to 170 atoms): 255 to 304 s each on 8 vCPUs (AMD EPYC).", "single points in HSE06, DD-PBE0, HISS, with the search for lower states, in our DFT code, 2 runs (168 to 170 atoms): 39 to 42 s each on one H200.", "HSE06 relaxation and single point, in our DFT code, 2 runs (168 to 170 atoms): 23 to 29 s each on one H200.", "r²SCAN force constants by finite differences, in our DFT code (170 atoms): 414 s on 8 vCPUs (AMD EPYC).", "the molecule H₂ in each method, in our DFT code (2 atoms): 46 s on one H200.", "single points in r²SCAN, HSE06, DD-PBE0, HISS, with the search for lower states, in our DFT code (168 atoms): 119 s on one H200.", "single points in HSE06, with the search for lower states, in our DFT code (168 atoms): 42 s on one H200."]}